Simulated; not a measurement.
{"formula": "CoPd12Pt3", "space_group": "P4/mmm", "property": "orbital make-up of the electronic states", "method": {"name": "r²SCAN, with Löwdin's projections of the states", "program": "our DFT code", "known_error": "In our tests on 61 crystals, our DFT code and VASP agreed within 0.05 eV on a centre and 1 point on a share nine times in ten, but another choice of orbitals often changes a share by 10 to 60% of itself, and typically moves a centre by 0.1 eV, or by 0.3 for an early metal's d and 0.7 for a metal's p."}, "notes": ["Our DFT code projects the states on free atoms' orbitals, made orthogonal by Löwdin's method, and our own script averages over energy, so counts and shares are approximate.", "A shell's centre is the mean energy of the middle 80% of its filled states, over all its element's atoms, and its marks are the means around their 10% and 90% points. Its count includes its share of the bonds, so a formally empty shell has one too.", "Energies are from the Fermi level, and states are counted down to −12 eV. A shell may have gaps between its marks, so its centre is a mean and needn't be a level. Weight in a distant band can pull a mark far out, and the centre too.", "Densities of states are of both spins, and are converged to about 5%, except beside narrow peaks and in dips. Those at the Fermi level are averaged over about 0.1 eV, so beside a steep edge they take in its tail.", "The rest of the states lies in shells that aren't named, such as most elements' outer s, or in no orbital, as between the atoms. Most metals' empty p shells aren't projected on, so their neighbours' counts and shares take in part of that weight.", "These states are calculated without spin–orbit coupling, which would split Pt 5d.", "The remaining notes are on the crystal's structure and ground state.", "r²SCAN puts the magnetic metals Cr, Fe and Co too low in energy beside many of their compounds, so one that has been made can seem unstable, most of all where that element is among its competing phases.", "r²SCAN can give a metal moments that are too large, or that the real one lacks, and can choose the wrong order."], "structure": {"cell": {"a": 3.906, "c": 15.546}, "sites": [["Co", "1a", 0, 0, 0], ["Pd", "1c", 0.5, 0.5, 0], ["Pd", "1d", 0.5, 0.5, 0.5], ["Pd", "2h", 0.5, 0.5, 0.246], ["Pd", "4i", 0, 0.5, 0.1191], ["Pd", "4i", 0, 0.5, 0.3734], ["Pt", "1b", 0, 0, 0.5], ["Pt", "2g", 0, 0, 0.2471]], "relaxed_in": "r²SCAN", "starting_structure": "a calculated one from the Alexandria database"}, "values": {"filled_shells": {"Co 3d": {"electrons_per_atom": 7.5, "centre_eV": -2.69, "lower_mark_eV": -4.8, "upper_mark_eV": -0.6}, "Pd 4d": {"electrons_per_atom": 9.3, "centre_eV": -2.73, "lower_mark_eV": -5.0, "upper_mark_eV": -0.6}, "Pt 5d": {"electrons_per_atom": 9.0, "centre_eV": -2.92, "lower_mark_eV": -5.1, "upper_mark_eV": -0.5}}, "states_at_the_fermi_level_per_eV_per_atom": 1.19, "mean_states_per_eV_per_atom_in_ranges_from_the_fermi_level": {"−1.5 to 0 eV": 1.65, "−0.3 to 0 eV": 1.54, "0 to 0.3 eV": 1.0, "0 to 1.5 eV": 0.55}, "shares_at_the_fermi_level_percent": {"Pd 4d": 69, "Pt 5d": 22, "Co 3d": 4, "the rest": 5}, "states_at_the_fermi_level_per_eV_per_atom_of_its_element": {"Co 3d": 0.68, "Pd 4d": 1.1, "Pt 5d": 1.39}}, "ground_state": {"method": "r²SCAN", "program": "our DFT code", "energy_above_hull_meV_per_atom": 21, "magnetic_order": "ferromagnetic"}, "notes_on_the_results": {"notes": ["Within 1.5 eV of the Fermi level the density of states, per eV and atom and averaged over about 0.1 eV, is highest (1.89) at −0.40 eV. Within 1.5 eV of the Fermi level it is lowest (0.27) at the upper end of that range."]}, "run_times": {"this_property": ["Our DFT code, r²SCAN single point with density of states, 2 runs (16 atoms, 1,445-point k-mesh for the density of states, spin-polarised): 2.8 min (243 k-points) and 4.7 min (784 k-points) on 16 vCPUs (Intel Xeon)."]}}